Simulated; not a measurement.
{"formula": "BiMg2O2(PO4)", "space_group": "Pnma", "property": "point defect", "of": {"defect": "Bi vacancy"}, "method": {"name": "HSE06 supercell at one k-point, with the atoms held where r²SCAN left them after a search in PBEsol, and corrected for its size", "program": "VASP 6.6.1, with our DFT code for the band gap and the permittivities, and pydefect 0.10.1 for the correction", "known_error": "This sort of defect wasn't checked systematically, but donors' levels deeper than 0.1 eV were 0.3 eV from measured ones on average, and anion vacancies' 0.5 eV; it binds localised holes less deeply than our study in r²SCAN, by up to 2 eV in the widest gaps."}, "notes": ["Charges from +3 to −3 were calculated, in a supercell of 80 atoms whose images lie 9.4 Å apart. There, at one mean-value k-point, away from Γ, VASP relaxed 45 defect structures with PBEsol, and then, with r²SCAN, the best at each charge that the defect held. A relaxation stops, often at its first step in the second functional, once it is predicted to gain under 4 meV more in the first or 8 meV in the second, and that gain is counted. One that runs out of steps may have up to 50 meV left. The size correction (after Kumagai and Oba) uses a static permittivity of 7.6 to 16.2 by axis.", "Only the nearest neighbours are listed, so longer bonds may be left out.", "In such a compound of Bi, HSE06's gap may be too wide as well as too narrow, and the levels' depths err with it.", "The remaining notes are on the crystal's structure and ground state.", "With spin–orbit coupling a gap in r²SCAN is usually too narrow, so it needn't be nearer the real one than the gap without."], "caution": "Some of these results are doubtful; see the notes after them.", "structure": {"cell": {"a": 11.901, "b": 5.286, "c": 7.808}, "sites": [["Bi", "4c", 0.0971, 0.25, 0.0088], ["Mg", "4c", 0.4011, 0.25, 0.1906], ["Mg", "4c", 0.4058, 0.25, 0.7984], ["P", "4c", 0.1983, 0.25, 0.4823], ["O", "4c", 0.2551, 0.25, 0.3068], ["O", "4c", 0.284, 0.25, 0.6274], ["O", "8d", 0.0045, 0.5019, 0.8281], ["O", "8d", 0.1245, 0.0077, 0.4946]], "relaxed_in": "r²SCAN", "starting_structure": "a calculated one from the Materials Project"}, "values": {"host_band_gap_eV": 5.08, "stable_charges": null, "transition_levels": [{"charges": "+3/+2", "above_valence_band_eV": null, "below_conduction_band_eV": null}, {"charges": "+2/+1", "above_valence_band_eV": null, "below_conduction_band_eV": null}, {"charges": "+1/-2", "above_valence_band_eV": null, "below_conduction_band_eV": null}, {"charges": "-2/-3", "above_valence_band_eV": 2.54, "below_conduction_band_eV": 2.54}]}, "ground_state": {"method": "r²SCAN", "program": "our DFT code", "energy_above_hull_meV_per_atom": 0, "magnetic_order": "none"}, "notes_on_the_results": {"notes": ["VASP then ran HSE06 on six of the defect's structures and on the perfect cell, with the atoms held. Those are the states that were stable in r²SCAN or might become so, and the hybrid hasn't tested any other charge. The valence-band top is the perfect cell's highest level, moved by r²SCAN's step from its k-point to the true top, and the gap of 5.1 eV is HSE06's by our DFT code. These values leave out spin–orbit coupling, which narrows the ground state's gap by 0.45 eV.", "As the Fermi level rises through the gap, the defect's charge seems to go from +3 to +2, then +1, then −2, then −3. (+3/+2) isn't settled, and came out 0.03 eV above the valence-band top and 5.05 eV below the conduction-band bottom. (+2/+1) isn't settled, and came out 0.77 eV above the valence-band top and 4.31 eV below the conduction-band bottom. (+1/−2) isn't settled: at a charge of −1, a further hole may well be held like the one before it, but this method can't show by how much. Whatever that state's energy, the charges 0 and −2 cross 1.97 eV above the valence-band top and 3.11 eV below the conduction-band bottom. The charge of +1 may not be stable at all, since the state at a charge of −1 may lie lower. (−2/−3) lies 2.54 eV above the valence-band top and 2.54 eV below the conduction-band bottom.", "Counting from the valence-band top, the study from r²SCAN's energies, in the same gap, has (+2/+1) at 0.77 eV; (+1/−2) unsettled at 1.53 eV; (−2/−3) at 3.14 eV. That study's energy at a charge of −2 isn't plain r²SCAN's, whose self-interaction tends to spread a carrier. The trapped hole's energy is taken from its orbital, as calculated in the same structure without that carrier. Not all of that study's levels are settled.", "At a charge of −3, its 4 nearest O (at first 2.19 to 2.23 Å away) move about 0.25 Å outwards. At a charge of −2, with one unpaired electron and 58% of the atoms' spin on one O, its 4 nearest O (at first 2.19 to 2.23 Å away) move about 0.2 Å outwards. At a charge of +1, one O atom nearby moves 2.5 Å, into the empty site, and then has 2 O at 1.46 Å. At a charge of +2, with one unpaired electron and 73% of the atoms' spin on two O, one O atom nearby moves 2.6 Å, into the empty site, and then has 2 O at 1.37 Å. At a charge of +3, one O atom nearby moves 1.8 Å, into the empty site, and then has 2 O at 1.34 to 1.50 Å, while one other O atom moves 1.6 Å towards the site, and 4 atoms have between them formed 3 O–O bonds of 1.34 to 1.54 Å.", "At a charge of +2, HSE06 leaves a force of 1.6 eV/Å, net of any in the perfect cell, on an atom, so that state might gain up to some tenths of an eV by relaxing. With self-interaction taken out, the study in r²SCAN traps a hole 3.14 eV from the valence-band top, at a charge of −2. Methods can differ by half an eV or more on such a carrier, even on one structure.", "At a charge of +2 and +1 at least one starting structure didn't settle, or rearranged the whole cell, and is left out. At a charge of −1 or above, the vacancy's holes can bond the anions around it in many ways. So further starting structures brought those anions together, or moved one towards the empty site. The most promising new structures, if any, were also relaxed in r²SCAN, and count where it finds them clearly lower. A still lower one isn't ruled out. That near the valence-band top, and at so high a charge, (+3/+2) may not lie in the gap at all, given the error of the correction for the cell's size.", "The study in r²SCAN has these doubts, which the hybrid hasn't tested. With the Fermi level at the conduction-band bottom, Mg on Bi's site and a distant vacancy of Mg together cost 0.9 eV less, so there this vacancy may turn into such a pair.", "The remaining notes are on the crystal's structure and ground state.", "The ground state's band edges weren't searched for again with spin–orbit coupling, so its gap with that may be too wide.", "Without spin–orbit coupling, a wide gap in r²SCAN of an oxide of Bi is typically within about 10% of the measured edge of absorption."]}, "run_times": {"this_property": ["Our DFT code, r²SCAN single point (40 atoms, 24 k-points): 18 s on 4 vCPUs (AMD EPYC).", "Our DFT code, HSE06 single point with band energies (40 atoms, 18 k-points, bands at 3 k-points): 3.0 min on 16 vCPUs (AMD EPYC).", "Our DFT code, r²SCAN single point with band energies (40 atoms, 54 k-points, bands at 4 k-points): 22 s on 16 vCPUs (Intel Xeon).", "Our DFT code, r²SCAN DFPT Γ-point phonons, permittivity and Born charges with their ground state (40 atoms, 24 k-points, further k-points of its own for the field's response): 3.3 min on 16 vCPUs (AMD EPYC).", "pydefect, finite-size charge corrections, 62 runs: 2 to 5 s each on 4 vCPUs, summing to 2.4 min.", "Its runs, timed or not, include those on the perfect crystal, and the semilocal search for the defect's structures."]}}